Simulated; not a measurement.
{"formula": "BaU2S5", "space_group": "P2_1/c", "property": "a calculation that gave no result", "of": {"calculation": "small strains"}, "method": {"name": "small strains, for the crystal as relaxed in r²SCAN", "program": "The DFT code for the ground state"}, "notes": ["The remaining notes are on the crystal's structure and ground state.", "A partly filled 5f shell has several states in r²SCAN, and a calculation can end in one that is up to 0.1 eV per atom above the lowest, with another gap and another ranking of the magnetic orders.", "The ground state's moments on uranium are the spins alone, without the orbital moments that spin–orbit coupling brings. The real moments on uranium, and their order, may be quite different, or they may vanish.", "r²SCAN puts the filled 5f levels of uranium too high and the empty ones too low, so the real gap may be much wider than r²SCAN's.", "r²SCAN can choose the wrong magnetic order, or give one to a crystal that really has none."], "caution": "The crystal's structure or ground state is in some doubt; see the notes after the results.", "structure": {"cell": {"a": 8.502, "b": 7.601, "c": 11.88, "beta": 90.63}, "sites": [["Ba", "4e", 0.0089, 0.054, 0.3316], ["U", "4e", 0.2546, 0.5638, 0.4932], ["U", "4e", 0.4974, 0.5183, 0.1785], ["S", "4e", 0.0335, 0.1768, 0.0722], ["S", "4e", 0.2759, 0.6877, 0.7139], ["S", "4e", 0.283, 0.1589, 0.811], ["S", "4e", 0.2943, 0.5487, 0.9978], ["S", "4e", 0.4603, 0.1585, 0.1004]], "relaxed_in": "r²SCAN", "starting_structure": "a measured one from the Crystallography Open Database"}, "ground_state": {"method": "r²SCAN", "program": "dft", "energy_above_hull_meV_per_atom": 0, "magnetic_order": "ferromagnetic"}, "notes_on_the_results": {"notes": ["A strained cell's electrons did not reach self-consistency.", "The remaining notes are on the crystal's structure and ground state.", "The ground state's band edges weren't searched for again with spin–orbit coupling, so its gap with that may be too wide."]}, "run_times": {"this_calculation": ["r²SCAN relaxation in a fixed cell for the elastic constants, with its SCF unconverged, 13 runs (32 atoms, 144 k-points, spin-polarised): 10 to 78 min each on 16 vCPUs, summing to 7.0 h.", "r²SCAN relaxation in a fixed cell for the elastic constants, 5 runs (32 atoms, 144 k-points, spin-polarised, 5 steps): 74 min to 1.7 h each on 16 vCPUs (Intel Xeon), summing to 7.4 h.", "Together these used 230 vCPU-hours."]}}